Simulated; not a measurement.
{"material": "amorphous Mg₀.₉Be₀.₁O₁ on GaN", "family": "amorphous insulators on GaN and silicon carbide", "design": {"channel": "GaN", "host": "Mg", "guest": "Be", "share": 0.1, "nitrogen": 0}, "what": "one cell of amorphous Mg₀.₉Be₀.₁O₁", "formula": "Be7Mg60O67", "method": "Quenched from the melt with the learned potential PET-MAD, which also gave the vibrations, and relaxed with its cell in r²SCAN (our DFT code). The gap with vibrations is from one snapshot, so its difference from the gap at rest is noisy. A gap is at Γ. It passes over one filled level for every 20 anions, and up to as many empty ones that are spread over fewer than ten atoms. The optical permittivity is from r²SCAN in VASP.", "check_against_measurements": {"summary": "Barriers for holes were compared with 18 photoemission values from three groups, mostly of simple oxides on GaN. A change of insulator within one group's values was 0.63 eV off, against 1.03 eV for predicting no change, but among the metal oxides alone it was hardly better than predicting no change. Barriers for electrons failed the same check (1.6 eV off, no better than no change), and oxynitrides, the interface's own dipole and the other properties are unchecked.", "properties": {"barrier for holes": {"bar": "missed, with an error in a change of 0.63 eV, where 0.5 was allowed and predicting no change gives 1.03", "least_change_taken_as_resolved": "0.65 eV"}}, "failed": {"barrier for electrons": "an error in a change of 1.63 eV, against a bar of 0.50 and 1.60 for predicting no change"}}, "known_limit": "Against 12 measured cases on GaN and SiC, ten of this method's conduction edges were within about 0.8 eV, as often high as low. MgO's was about 3 eV too low, and that of an oxide of Al and Ti 1.5 eV too high. So a change in the barrier for electrons between insulators was no better than predicting none.", "caveats": ["By our own rule, a cell is partly crystallised if its cations' strongest Bragg peak is over half a perfect crystal's. Glassy ones have 0.15 to 0.4 of it, and some lie between.", "The hybrid's gaps of these glasses can miss those of real films by about 2 eV either way. Silica's is 9.9 eV against a measured 8.9 (Afanas'ev and Stesmans, 2000), and MgO's barriers on GaN are 2.3 eV for holes and 0.1 for electrons, against a measured 1.2 and 2.8 (Supardan and colleagues, 2019)."], "quench_ps": 14.1, "partly_crystallised": false, "density_g_cm3": 2.853, "optical_permittivity_zz": 2.864, "gap_ev": {"r2scan": 3.618, "hse06": 4.587, "dielectric_dependent_pbe0": 6.259, "dielectric_dependent_pbe0_with_vibrations": 5.879}, "cations": {"Be": {"anions_around": 3.429, "median_bond_angstrom": 1.598}, "Mg": {"anions_around": 4.6, "median_bond_angstrom": 2.018}}, "largest_force_left_ev_angstrom": 0.05, "structure_from_learned_potential": {"lattice_angstrom": [[11.488, 0.0, 0.0], [0.0, 11.488, 0.0], [0.0, 0.0, 11.488]], "sites_fractional": [["Mg", 0.6409, 0.2623, 0.7056], ["O", 0.1217, 0.3368, 0.019], ["Mg", 0.3906, 0.4647, 0.2161], ["Mg", 0.5226, 0.1141, 0.8758], ["Mg", 0.5308, 0.0487, 0.5928], ["Mg", 0.4465, 0.3758, 0.9516], ["O", 0.2004, 0.3606, 0.7529], ["O", 0.0227, 0.7673, 0.8346], ["O", 0.3505, 0.5445, 0.6583], ["O", 0.9461, 0.0089, 0.7911], ["Mg", 0.4091, 0.6161, 0.402], ["O", 0.9931, 0.4978, 0.8358], ["Mg", 0.2384, 0.2157, 0.0127], ["Mg", 0.1759, 0.489, 0.046], ["Be", 0.6411, 0.7583, 0.4], ["O", 0.6861, 0.0933, 0.9205], ["Mg", 0.8783, 0.8551, 0.8431], ["Mg", 0.9476, 0.6464, 0.7332], ["Mg", 0.1812, 0.1542, 0.2693], ["O", 0.3809, 0.9774, 0.5168], ["Mg", 0.6583, 0.9398, 0.0002], ["Mg", 0.9406, 0.0061, 0.1732], ["O", 0.3164, 0.1627, 0.3683], ["O", 0.0846, 0.4392, 0.5238], ["Mg", 0.339, 0.8565, 0.4], ["Mg", 0.484, 0.4225, 0.612], ["O", 0.6503, 0.3664, 0.5722], ["Mg", 0.7155, 0.498, 0.1195], ["Mg", 0.7787, 0.1448, 0.0526], ["O", 0.3038, 0.7088, 0.5004], ["Mg", 0.6981, 0.5433, 0.5695], ["O", 0.3911, 0.9237, 0.2494], ["O", 0.8859, 0.4291, 0.1204], ["O", 0.8528, 0.7866, 0.6825], ["O", 0.1443, 0.136, 0.888], ["Mg", 0.2736, 0.1298, 0.5312], ["O", 0.7377, 0.2174, 0.2006], ["Mg", 0.4533, 0.0653, 0.3394], ["O", 0.5045, 0.1643, 0.7147], ["O", 0.6836, 0.4595, 0.2956], ["O", 0.977, 0.2517, 0.7362], ["Mg", 0.3802, 0.3133, 0.4022], ["O", 0.7284, 0.6553, 0.4343], ["O", 0.6073, 0.8034, 0.1056], ["O", 0.8717, 0.2461, 0.4108], ["O", 0.0452, 0.9035, 0.065], ["O", 0.8997, 0.4906, 0.3566], ["O", 0.595, 0.3831, 0.0425], ["Mg", 0.2213, 0.6847, 0.2294], ["Mg", 0.811, 0.347, 0.2781], ["Mg", 0.0352, 0.8857, 0.3631], ["O", 0.9968, 0.7205, 0.4582], ["O", 0.1003, 0.3136, 0.2717], ["Mg", 0.7557, 0.8128, 0.196], ["Mg", 0.411, 0.0214, 0.1048], ["Mg", 0.4761, 0.5972, 0.7697], ["Mg", 0.1767, 0.5308, 0.7855], ["Be", 0.5693, 0.4317, 0.3561], ["Be", 0.1697, 0.4325, 0.2846], ["Mg", 0.1419, 0.7471, 0.5276], ["O", 0.1226, 0.8876, 0.6308], ["Mg", 0.0926, 0.0944, 0.7198], ["O", 0.1854, 0.8239, 0.3239], ["Mg", 0.3853, 0.8171, 0.8748], ["O", 0.2481, 0.083, 0.1198], ["O", 0.3489, 0.3086, 0.5687], ["O", 0.6156, 0.9001, 0.6087], ["Be", 0.3039, 0.6734, 0.6417], ["Be", 0.765, 0.5696, 0.3276], ["O", 0.2249, 0.8746, 0.8381], ["O", 0.771, 0.9827, 0.1335], ["O", 0.1325, 0.5381, 0.2098], ["Mg", 0.8476, 0.7846, 0.4202], ["Mg", 0.9595, 0.5604, 0.4986], ["O", 0.5082, 0.7577, 0.4015], ["Mg", 0.6667, 0.4251, 0.8925], ["Mg", 0.0792, 0.3058, 0.8616], ["O", 0.9478, 0.1431, 0.061], ["O", 0.8611, 0.5324, 0.6324], ["O", 0.599, 0.6517, 0.6632], ["O", 0.2154, 0.6044, 0.9306], ["O", 0.4749, 0.677, 0.9209], ["O", 0.5183, 0.4236, 0.7959], ["Mg", 0.9098, 0.5489, 0.9785], ["Mg", 0.8832, 0.4005, 0.7381], ["O", 0.0506, 0.0473, 0.3014], ["Mg", 0.2102, 0.9172, 0.1702], ["O", 0.9935, 0.6752, 0.0705], ["Mg", 0.1322, 0.7546, 0.9679], ["Mg", 0.2911, 0.9204, 0.6604], ["O", 0.9267, 0.8318, 0.2424], ["Mg", 0.3552, 0.631, 0.0304], ["Mg", 0.6788, 0.0609, 0.2609], ["Mg", 0.6377, 0.7019, 0.9692], ["Mg", 0.2833, 0.0377, 0.8707], ["Mg", 0.7291, 0.9833, 0.5095], ["O", 0.2716, 0.0871, 0.7031], ["O", 0.3827, 0.2178, 0.9194], ["Mg", 0.9719, 0.1093, 0.4439], ["Be", 0.1313, 0.8017, 0.7546], ["O", 0.492, 0.3473, 0.2832], ["Mg", 0.4831, 0.7831, 0.2169], ["Mg", 0.0288, 0.037, 0.9534], ["Mg", 0.9979, 0.2967, 0.1202], ["O", 0.7842, 0.6379, 0.2098], ["O", 0.902, 0.9537, 0.4796], ["O", 0.7076, 0.8676, 0.3578], ["Mg", 0.69, 0.7895, 0.7158], ["Mg", 0.7199, 0.23, 0.4912], ["Mg", 0.0005, 0.3532, 0.4051], ["O", 0.5032, 0.4916, 0.4542], ["Mg", 0.3448, 0.2474, 0.7394], ["O", 0.4379, 0.9739, 0.9379], ["O", 0.7409, 0.1276, 0.6265], ["O", 0.3439, 0.455, 0.0599], ["O", 0.1617, 0.6722, 0.6828], ["O", 0.7394, 0.5647, 0.9586], ["Mg", 0.9547, 0.9079, 0.634], ["O", 0.3918, 0.6347, 0.2283], ["O", 0.7607, 0.3121, 0.8135], ["O", 0.281, 0.4499, 0.36], ["Be", 0.9846, 0.7959, 0.1255], ["O", 0.262, 0.7743, 0.0856], ["O", 0.1003, 0.159, 0.5459], ["Mg", 0.8309, 0.1473, 0.7745], ["Mg", 0.0952, 0.3073, 0.6282], ["Mg", 0.9536, 0.5717, 0.2102], ["O", 0.384, 0.7748, 0.7026], ["O", 0.6123, 0.0952, 0.4265], ["Mg", 0.2546, 0.4579, 0.542], ["Mg", 0.5022, 0.7768, 0.5795], ["O", 0.5301, 0.1041, 0.1836], ["O", 0.7162, 0.8268, 0.8835], ["Mg", 0.5789, 0.2659, 0.1651]]}, "structure_after_r2scan": {"lattice_angstrom": [[11.73, 0.152, -0.0], [0.152, 10.988, -0.214], [-0.0, -0.214, 11.72]], "sites_fractional": [["Mg", 0.6408, 0.2609, 0.7137], ["O", 0.0957, 0.3616, 0.0093], ["Mg", 0.4043, 0.4515, 0.1919], ["Mg", 0.511, 0.1159, 0.8791], ["Mg", 0.532, 0.0475, 0.5826], ["Mg", 0.4372, 0.382, 0.9489], ["O", 0.1886, 0.3858, 0.7416], ["O", 0.0365, 0.7425, 0.8131], ["O", 0.3881, 0.5481, 0.6571], ["O", 0.9505, 0.0151, 0.8031], ["Mg", 0.408, 0.6027, 0.39], ["O", 0.9731, 0.4932, 0.8343], ["Mg", 0.2349, 0.251, 0.015], ["Mg", 0.1477, 0.5196, 0.0499], ["Be", 0.6456, 0.7661, 0.4035], ["O", 0.6434, 0.1283, 0.9762], ["Mg", 0.891, 0.8616, 0.8563], ["Mg", 0.9148, 0.6393, 0.747], ["Mg", 0.1859, 0.1644, 0.268], ["O", 0.3841, 0.988, 0.5159], ["Mg", 0.6434, 0.9536, 0.0231], ["Mg", 0.9447, 0.9934, 0.1657], ["O", 0.3161, 0.1722, 0.366], ["O", 0.0927, 0.4441, 0.5177], ["Mg", 0.3538, 0.8558, 0.4066], ["Mg", 0.4909, 0.4166, 0.5984], ["O", 0.657, 0.3703, 0.5848], ["Mg", 0.7044, 0.5038, 0.1327], ["Mg", 0.7836, 0.1447, 0.065], ["O", 0.3309, 0.7116, 0.5067], ["Mg", 0.7055, 0.5466, 0.5756], ["O", 0.3823, 0.9223, 0.2541], ["O", 0.8716, 0.4197, 0.1292], ["O", 0.849, 0.7926, 0.6979], ["O", 0.1399, 0.1501, 0.8896], ["Mg", 0.2772, 0.1396, 0.5256], ["O", 0.7295, 0.213, 0.2093], ["Mg", 0.4559, 0.0762, 0.3355], ["O", 0.5095, 0.1555, 0.7172], ["O", 0.6821, 0.4582, 0.3022], ["O", 0.9817, 0.2499, 0.7219], ["Mg", 0.3766, 0.3325, 0.3997], ["O", 0.7309, 0.6605, 0.445], ["O", 0.6065, 0.8006, 0.1082], ["O", 0.8784, 0.2445, 0.4087], ["O", 0.0007, 0.8867, 0.0249], ["O", 0.8978, 0.496, 0.3614], ["O", 0.5717, 0.3979, 0.057], ["Mg", 0.2261, 0.6809, 0.238], ["Mg", 0.8105, 0.3419, 0.2792], ["Mg", 0.0411, 0.8729, 0.3612], ["O", 0.9991, 0.7301, 0.4746], ["O", 0.1018, 0.3204, 0.2648], ["Mg", 0.7539, 0.811, 0.1885], ["Mg", 0.4018, 0.0182, 0.1055], ["Mg", 0.4957, 0.5854, 0.7772], ["Mg", 0.1358, 0.5616, 0.8007], ["Be", 0.5683, 0.4144, 0.3435], ["Be", 0.1732, 0.4431, 0.2775], ["Mg", 0.1636, 0.7381, 0.5157], ["O", 0.1273, 0.8863, 0.6329], ["Mg", 0.0938, 0.0794, 0.7156], ["O", 0.1955, 0.8122, 0.353], ["Mg", 0.3841, 0.8182, 0.8664], ["O", 0.2476, 0.0979, 0.1184], ["O", 0.3502, 0.3107, 0.5705], ["O", 0.6207, 0.893, 0.5929], ["Be", 0.3277, 0.6758, 0.6433], ["Be", 0.7642, 0.5663, 0.3394], ["O", 0.2209, 0.8762, 0.84], ["O", 0.7769, 0.9774, 0.1359], ["O", 0.1178, 0.5514, 0.2181], ["Mg", 0.8525, 0.7739, 0.3899], ["Mg", 0.9622, 0.563, 0.5056], ["O", 0.5159, 0.7526, 0.3936], ["Mg", 0.6634, 0.4059, 0.9124], ["Mg", 0.0759, 0.3174, 0.8505], ["O", 0.9483, 0.1419, 0.0731], ["O", 0.8627, 0.5251, 0.6291], ["O", 0.612, 0.6532, 0.6789], ["O", 0.215, 0.6157, 0.9331], ["O", 0.4697, 0.6747, 0.9243], ["O", 0.5284, 0.408, 0.8066], ["Mg", 0.8973, 0.5185, 0.9836], ["Mg", 0.8741, 0.3923, 0.7328], ["O", 0.0696, 0.0303, 0.2872], ["Mg", 0.2164, 0.928, 0.2046], ["O", 0.9863, 0.646, 0.0588], ["Mg", 0.135, 0.7756, 0.9581], ["Mg", 0.2974, 0.9272, 0.6526], ["O", 0.9428, 0.8141, 0.2324], ["Mg", 0.347, 0.6376, 0.0336], ["Mg", 0.6813, 0.0542, 0.2687], ["Mg", 0.6338, 0.7062, 0.9652], ["Mg", 0.2793, 0.0519, 0.8733], ["Mg", 0.7362, 0.9816, 0.508], ["O", 0.2666, 0.0953, 0.7027], ["O", 0.3701, 0.2228, 0.9093], ["Mg", 0.9807, 0.1038, 0.4354], ["Be", 0.1408, 0.7969, 0.7446], ["O", 0.4928, 0.3278, 0.2714], ["Mg", 0.4913, 0.7823, 0.2221], ["Mg", 0.028, 0.0496, 0.9522], ["Mg", 1.0, 0.3004, 0.1212], ["O", 0.7825, 0.6419, 0.2273], ["O", 0.9065, 0.9495, 0.4676], ["O", 0.7118, 0.8723, 0.35], ["Mg", 0.689, 0.8083, 0.7231], ["Mg", 0.7272, 0.2331, 0.4939], ["Mg", 0.0064, 0.3565, 0.3989], ["O", 0.4993, 0.4708, 0.4431], ["Mg", 0.3502, 0.2493, 0.7355], ["O", 0.4291, 0.9745, 0.94], ["O", 0.7493, 0.1259, 0.6232], ["O", 0.3166, 0.4383, 0.0561], ["O", 0.1914, 0.6599, 0.6697], ["O", 0.7325, 0.5578, 0.9696], ["Mg", 0.9618, 0.8624, 0.605], ["O", 0.3971, 0.6346, 0.2104], ["O", 0.7665, 0.3005, 0.8198], ["O", 0.2899, 0.4663, 0.3312], ["Be", 0.9793, 0.7766, 0.1048], ["O", 0.2291, 0.7826, 0.1027], ["O", 0.1066, 0.1554, 0.5307], ["Mg", 0.8499, 0.1468, 0.7538], ["Mg", 0.092, 0.3073, 0.6179], ["Mg", 0.9459, 0.5725, 0.2123], ["O", 0.3961, 0.7901, 0.7023], ["O", 0.6137, 0.1015, 0.4297], ["Mg", 0.2484, 0.4684, 0.6057], ["Mg", 0.5101, 0.7603, 0.5787], ["O", 0.5349, 0.0754, 0.1837], ["O", 0.7143, 0.8427, 0.8922], ["Mg", 0.5786, 0.2422, 0.1438]]}, "run_times": ["r²SCAN and HSE06 on the channel's crystal in our DFT code (4 atoms): 11 s on 16 vCPUs (Intel Xeon).", "melt, quench and vibrations of the glass with PET-MAD, 6 runs (134 atoms): 1,960 to 3,167 s each on 4 vCPUs (AMD EPYC).", "r²SCAN relaxation of the glass in our DFT code, 6 runs (134 atoms): 152 to 632 s each on 16 vCPUs (AMD EPYC, Intel Xeon).", "levels of the glass in our DFT code, once with HSE06 and twice with dielectric-dependent PBE0, 6 runs (134 atoms): 310 to 673 s each on 16 vCPUs (AMD EPYC, Intel Xeon).", "melt and quench of the insulator on the channel with PET-MAD, 10 runs (317 atoms): 960 to 3,213 s each on 16 vCPUs (AMD EPYC, Intel Xeon).", "r²SCAN relaxation of the stack in our DFT code, 10 runs (407 atoms): 341 to 973 s each on 16 vCPUs (AMD EPYC, Intel Xeon)."]}